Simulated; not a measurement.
{"step": "H2O2* → 2 OH*", "covered_by": "CH2CHCH2*, 3 in the cell, or 2.9 a nm²", "face": "Ir(111)", "about": "Part of a network of reactions for the thermal atomic layer deposition of Ir on itself. The slab was cut from the crystal at rev-vdW-DF2's lattice (a = 3.859 Å), and is 11.1 Å thick, with its lowest 67% of atoms held. In rev-vdW-DF2's tests of this slab with Cl, CO and an adatom, a finer k-mesh than the energies' moved an energy of adsorption by up to 0.02 eV (1.0%), a wider cell (where the site was the same) by 0.05 eV (2.3%), and more held layers by 0.06 eV (2.9%), where the percentages are of those energies' mean size.", "method": "Plane-wave PAW DFT in our DFT code. rev-vdW-DF2 made the structures and vibrations, from starts that learned potentials proposed, and r²SCAN+rVV10, optB88-vdW and RPBE are single points on those structures. optB88-vdW is close kin to rev-vdW-DF2, so their agreement shows little. RPBE has no dispersion, so it binds large fragments too weakly, to the slab and to each other. A star marks what is adsorbed. Energies are electronic, with no zero-point energy unless they say so. PET-MAD ran with D3 dispersion. The slab is Ir96, with its lowest 64 atoms held, in a cell of 1.03 nm² by 27.5 Å, with a dipole correction. Its k-mesh is 2×2 shifted for structures and 3×3 shifted for energies, which are extrapolated from a Gaussian smearing of 0.2 eV. Each energy had a search for lower electronic states. rev-vdW-DF2's also tested for a magnet, and the other methods have spin only where it found one. In a bond or a structure the slab's atoms are marked (s) and the layer's (l), and z is from the slab's highest atom under the layer alone. Atoms count as bonded within 1.22 times the sum of their covalent radii plus 0.1 Å, and hollows of different stacking aren't told apart. Wavenumbers are with the slab held still, so by the reduced mass the stretch of a bond to one of its atoms is too low, by up to about half where that atom is much the lighter. The layer is held still too, so the stretch of a heavy atom's bond to one of its light atoms can be several times too low. The layer's copies are spectators, and whatever the equation names is added to them. Every structure has that same count, which stay whole on the slab but are arranged anew, and its energy is taken against the layer alone, as its own search arranged it, which needn't be the lowest way. What is added can squeeze the spectators into the rest of a small cell, which can cost more than on a wide face at this coverage. Only a metal atom that is added, bare or in a complex, may bond to spectators, and not if one of its ligands is their like. Any other bond to one counts as another species, and so as another step. Whether such a layer would form, or last at a process's temperature, isn't tested here. Each reactant and product is at its lowest found, in a cell of its own with the whole layer.", "the_layer_alone_in_rev-vdW-DF2": {"copies_by_their_bonds": {"C to 1 Ir (×3)": 3}}, "search": "The learned potential PET-MAD began 18 scans and 40 guesses with the bonds half made, tried tops in 64 further arrangements of the spectators, and refined the lowest. DFT tried 3 of its lowest paths, and a lower one may exist. Moves between sites, of the spectators too, are taken to be faster than the step.", "known_errors": ["Against 15 barriers of small molecules on Ru, Rh, Ir and NiAl, derived from measurements (three are those of functionals that match molecular beams, one of them RPBE), the mean absolute error was 0.41 eV (46% of the mean size) in rev-vdW-DF2, 0.50 (55%) in r²SCAN+rVV10, 0.35 (39%) in optB88-vdW and 0.16 (18%) in RPBE. On average rev-vdW-DF2 put the 7 from the gas 0.56 eV (77%) too low, the 5 splittings on the surface 0.29 eV (31%) too low and the 3 recombinations 0.28 eV (22%) too high. In rev-vdW-DF2, 29 differences between them of over 0.2 eV (0.87 on average) were 58% off, and 86% had the right sign. So rev-vdW-DF2 missed our pass mark (0.2 eV and 25%, with differences under 50% off and 85% right in sign). RPBE met it. Trends between faces are barely tested. No measured case had a halogen, a precursor or a large ligand, or was on Mo or a silicide.", "That check is of clean faces. Among spectators only two values were checked, water's binding among O on Ru and CO's barrier to burning among O on Rh (with 0.44 of a layer, against the measured 0.5), and the mean absolute error was 0.18 eV (20% of the mean size) in rev-vdW-DF2, 0.33 (37%) in r²SCAN+rVV10, 0.18 (21%) in optB88-vdW and 0.27 (30%) in RPBE. These are too few for a pass.", "A lower arrangement may exist. A fragment that is no step's reactant has seldom had such a start.", "Of 161 random states and tops on covered faces, a search twice as long from another seed found one lower by over 0.1 eV for 29 (18%), by 1.12 eV at most, and only a higher one for 25. It found one for 1 of the 2 that had none.", "In 14 random cases with no spin in the narrower cells, VASP's r²SCAN+rVV10 gave the saddles' heights over their two ends within 0.008 eV of this program's on average (1.0% of their mean size), and 0.04 eV at worst."], "outcome": "The top is a saddle that was converged on DFT's forces, with a negative curvature along its mode. DFT relaxations from its two sides gave the structures before and after it. Those could stop at 0.05 eV/Å, so either may be a shelf and no true minimum.", "top_above_the_reactants_eV": {"covered": {"rev-vdW-DF2": 0.05, "r²SCAN+rVV10": 0.06, "optB88-vdW": 0.11, "RPBE": 0.37, "range": "0.32 eV, 217% of their mean size (0.06 eV without RPBE)"}, "clean": {"rev-vdW-DF2": 0.07, "r²SCAN+rVV10": 0.11, "optB88-vdW": 0.07, "RPBE": 0.14}}, "top_above_the_free_molecule_eV": {"covered": {"rev-vdW-DF2": -0.53, "r²SCAN+rVV10": -0.65, "optB88-vdW": -0.52, "RPBE": 0.46, "range": "1.11 eV, 206% of their mean size (0.13 eV without RPBE)", "signs": "differ, but only by RPBE's"}, "clean": {"rev-vdW-DF2": -0.59, "r²SCAN+rVV10": -0.73, "optB88-vdW": -0.6, "RPBE": 0.07}}, "top_above_the_products_eV": {"covered": {"rev-vdW-DF2": 2.69, "r²SCAN+rVV10": 3.03, "optB88-vdW": 2.73, "RPBE": 2.5, "range": "0.53 eV, 19% of their mean size (0.34 eV without RPBE)"}, "clean": {"rev-vdW-DF2": 2.45, "r²SCAN+rVV10": 2.7, "optB88-vdW": 2.44, "RPBE": 2.22}}, "reaction_energy_eV": {"covered": {"rev-vdW-DF2": -2.64, "r²SCAN+rVV10": -2.97, "optB88-vdW": -2.62, "RPBE": -2.13, "range": "0.84 eV, 32% of their mean size (0.35 eV without RPBE)", "signs": "agree"}, "clean": {"rev-vdW-DF2": -2.38, "r²SCAN+rVV10": -2.59, "optB88-vdW": -2.38, "RPBE": -2.07}}, "rise_of_the_top_from_the_clean_face_eV": {"rev-vdW-DF2": 0.05, "r²SCAN+rVV10": 0.08, "optB88-vdW": 0.08, "RPBE": 0.39, "range": "0.34 eV, 227% of their mean size (0.03 eV without RPBE)", "signs": "agree"}, "rates": {"about": "By transition-state theory, at kT/h over the highest in free energy of the top and the two sides, with no tunnelling, diffusion or count of equivalent paths. Where two fragments meet, a constant is per site, and is to be multiplied by both coverages. The adsorbate's atoms vibrate harmonically on a rigid slab, with imaginary modes and those under 50 cm⁻¹ raised to that, which understates the entropy of what is loosely bound. They leave out the layer's own vibrations and the entropy of its arrangements.", "°C": [200, 300, 400], "forward": {"rev-vdW-DF2_zero_point_change_to_the_top_eV": -0.04, "rev-vdW-DF2_prefactor_over_the_top_at_300_°C_per_s": "2.6e+12", "log10_rate_constant_per_s": {"rev-vdW-DF2": [12.3, 12.3, 12.4], "r²SCAN+rVV10": [12.2, 12.2, 12.3], "optB88-vdW": [11.6, 11.8, 11.9], "RPBE": [8.9, 9.5, 10.0], "range": [3.4, 2.8, 2.4], "range_without_RPBE": [0.7, 0.5, 0.5]}}, "backward": {"rev-vdW-DF2_zero_point_change_to_the_top_eV": -0.05, "rev-vdW-DF2_prefactor_over_the_top_at_300_°C_per_s": "5.1e+13", "log10_rate_constant_per_s": {"rev-vdW-DF2": [-14.5, -9.5, -6.0], "r²SCAN+rVV10": [-18.1, -12.5, -8.6], "optB88-vdW": [-14.9, -9.9, -6.3], "RPBE": [-12.5, -7.9, -4.6], "range": [5.6, 4.6, 4.0], "range_without_RPBE": [3.6, 3.0, 2.6]}}, "from_the_gas": {"about": "Of an ideal gas that is trapped at every collision, and then either leaves or takes this step, on 15 sites a nm². It assumes a free way to where the path begins, which may be a ready hole in the layer, so the real chance may be orders of magnitude lower.", "collisions_per_site_and_s_at_10_Pa": [14000.0, 13000.0, 12000.0], "log10_chance_per_collision_if_the_way_in_is_free": {"rev-vdW-DF2": [0.0, 0.0, 0.0], "r²SCAN+rVV10": [0.0, 0.0, 0.0], "optB88-vdW": [0.0, 0.0, 0.0], "RPBE": [-8.0, -7.0, -6.3], "range": [8.0, 7.0, 6.3], "range_without_RPBE": [0.0, 0.0, 0.0]}}}, "in_rev-vdW-DF2": {"apart": {"H2O2*": "no bond to the slab", "OH*": "O to 1 Ir"}, "along_the_path": {"before": {"eV_against_the_top_on_the_structures_mesh": -0.03, "parting_O1–O3_Å": 1.49, "bonded": "O to 1 Ir"}, "top": {"eV_against_the_top_on_the_structures_mesh": 0.0, "parting_O1–O3_Å": 1.63, "bonded": "O to 1 Ir"}, "after": {"eV_against_the_top_on_the_structures_mesh": -2.26, "parting_O1–O3_Å": 2.65, "bonded": "O to 1 Ir (×2)"}}, "at_the_top": {"bonds_to_the_slab_Å": {"O3–Ir(s)": [2.14]}, "own_bonds_Å": {"O1–H2": 0.99, "O1–O3": 1.63, "O3–H4": 0.99}, "bader_charge_e": -0.18, "bader_charges_e": {"O1": -0.62, "H2": 0.51, "O3": -0.63, "H4": 0.56}, "work_function_eV": {"the_layer_alone": 4.14, "with_it": 4.53}, "wavenumbers_cm-1": "319i 68 91 138 192 300 376 655 1012 1211 3267 3429", "to_the_nearest_spectators_Å": ["H2–H(l) 2.13", "O1–H(l) 2.53", "H2–H(l) 2.55"], "structure_Å": "O1 0.00 0.00 2.82; H2 -0.06 -0.60 2.03; O3 0.07 1.37 1.94; H4 -0.87 1.65 2.05; Ir(s) 0.15 1.16 -0.19; H(l) 0.21 -2.67 2.46; H(l) 2.45 0.48 2.41; H(l) -2.54 -1.12 2.22"}}, "notes": ["H2O2* is bound differently on the clean face (O to 1 Ir), so the two faces' values are of unlike states."], "doubts": ["The barrier to getting through the layer from the gas has no estimate here, and may be what limits this step."], "run_times": ["a search for a fragment's layers with the learned potential PET-MAD (152 atoms): 3,305 s on 16 vCPUs (AMD EPYC).", "anneals by molecular dynamics, and relaxations with a learned potential, and not DFT (120 atoms): 92 s on one shared H100.", "relaxations with a learned potential, and not DFT (120 atoms): 2 s on one shared H100.", "rev-vdW-DF2 relaxation of a slab in our DFT code, 5 runs (120 atoms): 122 to 184 s each on 16 vCPUs (AMD EPYC, Intel Xeon).", "rev-vdW-DF2 single point on a slab in our DFT code, with a search for lower electronic states, 4 runs (120 to 124 atoms): 62 to 949 s each on 16 vCPUs (AMD EPYC, Intel Xeon).", "a search for a fragment's poses with the learned potential PET-MAD (100 atoms): 318 s on 16 vCPUs (AMD EPYC).", "a search for a step's saddles with the learned potential PET-MAD, 2 runs (100 to 124 atoms): 3,202 to 3,494 s each on 16 vCPUs (AMD EPYC, Intel Xeon).", "a search for a fragment's poses among spectators with the learned potential PET-MAD (124 atoms): 429 s on 16 vCPUs (AMD EPYC).", "rev-vdW-DF2 search for a saddle and its ends in our DFT code, with the learned potential PET-MAD choosing the steps (124 atoms): 2,706 s on 16 vCPUs (Intel Xeon).", "r²SCAN+rVV10 single point on a slab in our DFT code, with a search for lower electronic states, 2 runs (120 to 124 atoms): 332 to 380 s each on 16 vCPUs (AMD EPYC, Intel Xeon).", "optB88-vdW single point on a slab in our DFT code, with a search for lower electronic states, 2 runs (120 to 124 atoms): 81 to 103 s each on 16 vCPUs (AMD EPYC).", "RPBE single point on a slab in our DFT code, with a search for lower electronic states, 2 runs (120 to 124 atoms): 63 to 95 s each on 16 vCPUs (AMD EPYC).", "rev-vdW-DF2 force constants of an adsorbate by finite differences in our DFT code (124 atoms): 718 s on 16 vCPUs (Intel Xeon)."]}